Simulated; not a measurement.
{"material": "amorphous Y₆₂Sc₃₈ oxide", "family": "amorphous high-κ oxides", "design": {"base": "Y", "second": "Sc", "second_percent": 38, "third": null, "third_percent": 0, "fourth": null, "fourth_percent": 0, "nitrogen": 0}, "nominal_atomic_percent": {"O": 60.0, "Sc": 15.2, "Y": 24.8}, "method": "One cell of this glass, which learned potentials quenched from the melt and DFT then relaxed. One cell's values scatter about the glass's. Springs kept the hot anions from pairing. So fast a quench leaves more disorder than a real glass has, and the composition may really crystallise or unmix. VASP then calculated the cells in r²SCAN+rVV10 at one k-point, without spin. A cell counts as relaxed if no force is over 0.15 eV/Å. A learned potential proposes how the ions follow a strain or a field, and directions in which it slides are pinned. That can leave one cell's modulus a fifth too high. The moduli are Voigt's averages, an upper bound. Neighbours are counted within 1.32 times the cation's usual distance to its three nearest anions, and their means are over the cations. The mean bond length averages each kind of bond's median. The formation energy is from the elements' crystals and molecules, whose runs had their own cutoff and k-meshes, with no correction. The electrons' responses are plain r²SCAN's. The spectrum is of independent electrons on a finer mesh, with the empty bands raised by HSE06's shift. Tauc's line is fitted where α is 30,000 to 200,000 per cm, and no gap is given where it ends well below the cells' lowest transitions. The index is at 633 nm, from ε∞ in a finite field, with that spectrum's dispersion.", "check_against_measurements": {"summary": "Against measurements on dense films and bulk glasses of oxides and oxynitrides, this method's mean error, and its root-mean-square error in a change, were: density 1% low and 5% (45 cases); Young's modulus 18% low and 21% (29 cases); index 1% high and 3% (34 cases); dielectric constant κ 3% low and 37% (76 cases); Tauc gap 13% low and 23% (31 cases, and 1 with no value). Over amorphous materials of all sorts, they were 1% high and 2% for 50 bond lengths, and 1% high and 13% for 53 coordination numbers. No formation energy or thermal conductivity was compared.", "properties": {"density": {"bar": "met", "least_change_taken_as_resolved": "12%"}, "Young's modulus": {"bar": "missed, with an error in a change of 21% (23% among films), against a bar of 11% and 64% for predicting no change", "least_change_taken_as_resolved": "26%"}, "refractive index": {"bar": "missed, with an error in a change of 4.1% among films, against a bar of 3.5% and 19% for predicting no change", "least_change_taken_as_resolved": "7%"}, "dielectric constant κ": {"bar": "missed, with an error in a change of 37% (45% among films), against a bar of 15% and 90% for predicting no change", "least_change_taken_as_resolved": "57%"}, "Tauc gap": {"bar": "missed, with an error in a change of 23%, against a bar of 9% and 39% for predicting no change", "least_change_taken_as_resolved": "26%"}, "mean bond length": {"bar": "missed, with an error in a change of 2.7% among films, against a bar of 2% and 22% for predicting no change", "least_change_taken_as_resolved": "4%"}, "mean coordination number": {"bar": "missed, with an error in a change of 13% (15% among films), against a bar of 10% and 69% for predicting no change", "least_change_taken_as_resolved": "17%"}}}, "atoms_in_the_cell": {"O": 60, "Sc": 15, "Y": 25}, "density_g_per_cm3": 4.714, "youngs_modulus_gpa": 122.825, "mean_coordination": 5.975, "mean_bond_length_angstrom": 2.227, "formation_energy_ev_per_atom": -3.805, "bulk_modulus_gpa": 122.477, "shear_modulus_gpa": 46.076, "failures": [], "structure_from_the_learned_potential": {"cubic_cell_side_angstrom": 11.078, "positions_angstrom": {"O": [[2.628, 6.793, 3.529], [4.358, 10.605, 11.027], [4.92, 7.487, 4.781], [9.926, 10.647, 8.949], [6.631, 6.644, 10.826], [1.644, 10.425, 9.873], [9.701, 0.97, 3.98], [5.63, 8.503, 2.203], [10.069, 1.554, 6.797], [1.802, 7.719, 9.099], [1.679, 5.103, 9.272], [4.321, 2.213, 5.793], [3.448, 2.47, 10.117], [7.396, 9.364, 9.225], [3.532, 10.707, 5.072], [6.731, 5.675, 2.584], [6.586, 9.268, 6.289], [3.705, 7.85, 0.423], [1.283, 10.714, 7.125], [6.236, 3.896, 0.405], [1.475, 3.701, 3.256], [10.369, 2.365, 9.489], [8.264, 6.796, 5.093], [6.641, 1.563, 1.827], [2.339, 4.468, 6.088], [8.184, 3.756, 6.832], [9.975, 3.618, 4.561], [9.232, 1.039, 0.938], [8.918, 8.848, 2.961], [10.199, 7.155, 8.579], [2.734, 7.623, 6.497], [1.483, 1.617, 5.04], [10.347, 6.442, 2.981], [6.528, 10.629, 3.85], [5.574, 3.176, 8.435], [4.697, 8.41, 8.805], [4.371, 5.486, 9.424], [0.816, 9.735, 4.282], [7.461, 1.309, 9.697], [7.241, 6.296, 8.146], [10.706, 4.628, 7.761], [11.015, 6.579, 5.986], [8.715, 3.769, 1.793], [4.883, 5.364, 6.708], [1.15, 1.318, 1.577], [4.246, 0.163, 7.782], [3.072, 5.244, 1.063], [8.301, 4.078, 9.876], [9.634, 9.675, 5.968], [7.151, 3.28, 4.35], [3.811, 1.985, 2.702], [9.44, 6.27, 0.267], [9.383, 8.972, 11.056], [7.309, 1.164, 6.617], [0.823, 8.212, 0.798], [1.746, 2.254, 7.782], [7.029, 10.257, 0.783], [4.361, 4.598, 3.916], [0.494, 4.007, 0.832], [3.114, 9.889, 2.394]], "Sc": [[7.838, 2.43, 0.387], [10.019, 7.836, 1.477], [2.75, 0.99, 6.562], [8.66, 2.527, 8.429], [0.992, 6.423, 7.666], [2.57, 9.485, 0.521], [3.554, 5.941, 5.344], [0.463, 0.893, 8.756], [2.928, 6.362, 10.344], [8.667, 2.203, 5.313], [3.058, 3.156, 4.347], [7.691, 5.328, 0.836], [10.971, 0.008, 5.603], [8.457, 10.702, 10.527], [6.204, 4.808, 9.509]], "Y": [[9.074, 5.825, 6.969], [5.06, 1.177, 9.543], [2.013, 0.415, 3.25], [0.077, 8.9, 9.769], [8.604, 5.078, 3.732], [5.801, 3.391, 2.61], [8.35, 7.433, 9.717], [5.618, 7.436, 7.174], [4.549, 6.619, 2.294], [8.239, 10.348, 7.404], [6.002, 3.583, 6.279], [3.292, 3.872, 8.316], [0.422, 3.385, 6.188], [10.584, 2.569, 2.356], [2.912, 9.35, 8.144], [2.844, 8.735, 4.523], [10.283, 8.061, 4.653], [5.209, 10.865, 2.039], [6.836, 8.356, 4.068], [2.497, 2.955, 0.895], [5.554, 0.104, 5.757], [10.632, 4.515, 10.024], [8.343, 10.971, 2.582], [1.228, 5.619, 2.327], [5.668, 8.74, 10.798]]}}, "structure_relaxed_by_dft": {"cubic_cell_side_angstrom": 11.076, "positions_angstrom": {"O": [[2.62, 6.787, 3.527], [4.347, 10.602, 11.037], [4.921, 7.471, 4.763], [9.926, 10.639, 8.948], [6.625, 6.642, 10.826], [1.643, 10.426, 9.86], [9.713, 0.974, 3.981], [5.621, 8.515, 2.202], [10.064, 1.547, 6.799], [1.801, 7.71, 9.092], [1.683, 5.092, 9.28], [4.305, 2.219, 5.798], [3.454, 2.476, 10.115], [7.393, 9.364, 9.234], [3.528, 10.704, 5.071], [6.731, 5.674, 2.578], [6.569, 9.263, 6.295], [3.699, 7.85, 0.427], [1.277, 10.708, 7.121], [6.233, 3.889, 0.394], [1.47, 3.688, 3.252], [10.373, 2.37, 9.477], [8.261, 6.801, 5.096], [6.639, 1.564, 1.819], [2.334, 4.475, 6.094], [8.192, 3.754, 6.828], [9.968, 3.63, 4.568], [9.233, 1.043, 0.934], [8.912, 8.846, 2.954], [10.199, 7.146, 8.58], [2.766, 7.623, 6.496], [1.483, 1.614, 5.047], [10.343, 6.44, 2.985], [6.532, 10.628, 3.852], [5.575, 3.168, 8.435], [4.695, 8.41, 8.816], [4.377, 5.499, 9.39], [0.811, 9.733, 4.284], [7.473, 1.31, 9.686], [7.239, 6.284, 8.148], [10.716, 4.63, 7.756], [11.015, 6.592, 5.99], [8.709, 3.767, 1.79], [4.887, 5.348, 6.694], [1.153, 1.312, 1.571], [4.246, 0.171, 7.784], [3.075, 5.241, 1.058], [8.298, 4.08, 9.872], [9.616, 9.68, 5.965], [7.152, 3.265, 4.343], [3.805, 1.982, 2.706], [9.434, 6.265, 0.268], [9.377, 8.965, 11.056], [7.301, 1.178, 6.612], [0.822, 8.216, 0.801], [1.748, 2.246, 7.777], [7.032, 10.267, 0.783], [4.354, 4.596, 3.905], [0.492, 4.007, 0.836], [3.109, 9.884, 2.404]], "Sc": [[7.831, 2.429, 0.386], [10.017, 7.833, 1.478], [2.752, 0.98, 6.562], [8.66, 2.532, 8.427], [0.993, 6.405, 7.669], [2.574, 9.491, 0.527], [3.55, 5.943, 5.337], [0.469, 0.882, 8.754], [2.937, 6.36, 10.331], [8.668, 2.208, 5.306], [3.057, 3.153, 4.343], [7.688, 5.324, 0.825], [10.96, 0.013, 5.603], [8.465, 10.705, 10.531], [6.201, 4.81, 9.506]], "Y": [[9.076, 5.826, 6.964], [5.063, 1.177, 9.55], [2.003, 0.41, 3.255], [0.081, 8.893, 9.772], [8.602, 5.086, 3.723], [5.798, 3.397, 2.605], [8.344, 7.432, 9.715], [5.603, 7.419, 7.181], [4.549, 6.623, 2.289], [8.226, 10.353, 7.412], [6.008, 3.569, 6.278], [3.298, 3.862, 8.301], [0.429, 3.372, 6.19], [10.58, 2.567, 2.35], [2.914, 9.342, 8.139], [2.844, 8.731, 4.509], [10.277, 8.069, 4.651], [5.206, 10.869, 2.047], [6.831, 8.356, 4.077], [2.498, 2.957, 0.897], [5.549, 0.104, 5.759], [10.626, 4.514, 10.027], [8.338, 10.968, 2.583], [1.223, 5.611, 2.326], [5.67, 8.743, 10.81]]}}, "run_times": ["melt and quench on the learned potential PET-MAD-S 1.6 (with VASP's single points, to correct its pressure), 6 runs (100 atoms): 7,467 to 12,871 s each on 4 vCPUs (AMD EPYC, Intel Xeon).", "r²SCAN+rVV10 relaxation in VASP, 6 runs (100 atoms): 465 to 2,343 s each on 16 vCPUs (AMD EPYC, Intel Xeon).", "r²SCAN response to a field in VASP, 4 runs (100 atoms): 1,299 to 4,365 s each on 16 vCPUs (AMD EPYC, Intel Xeon).", "r²SCAN+rVV10 force constants in VASP, 4 runs (100 atoms): 699 to 1,266 s each on 16 vCPUs (AMD EPYC).", "r²SCAN+rVV10 elastic constants in VASP, 6 runs (100 atoms): 940 to 3,352 s each on 16 vCPUs (AMD EPYC).", "HSE06 levels in VASP, 4 runs (100 atoms): 305 to 575 s each on 16 vCPUs (Intel Xeon).", "r²SCAN optical spectrum in VASP, 4 runs (100 atoms): 735 to 1,351 s each on 16 vCPUs (AMD EPYC, Intel Xeon)."]}